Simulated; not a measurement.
{"formula": "K2LiAlH6", "space_group": "R-3m", "property": "point defect", "of": {"defect": "Dy on Li's site"}, "method": {"name": "DD-RSH-CAM supercell at one k-point, with the atoms held where r²SCAN left them after a search in PBEsol, and corrected for its size, with the 4f electrons of Dy held in the core, as many as Dy³⁺ has", "program": "VASP 6.6.1, with our DFT code for the band gap and the permittivities, and pydefect 0.10.1 for the correction", "known_error": "This sort of defect wasn't checked systematically, but donors' levels deeper than 0.1 eV were 0.4 eV from measured ones on average, and anion vacancies' 0.2 eV; any level at which the 4f shell of Dy gains or loses an electron is missing, and so is any charge that needs one."}, "notes": ["Charges from +2 to −2 were calculated, in a supercell of 60 atoms whose images lie 9.6 Å apart. There, at one mean-value k-point, away from Γ, VASP relaxed 22 defect structures with PBEsol, and then, with r²SCAN, the best at each charge that the defect held. A relaxation stops, often at its first step in the second functional, once it is predicted to gain under 4 meV more in the first or 8 meV in the second, and that gain is counted. One that runs out of steps may have up to 50 meV left. The size correction (after Kumagai and Oba) uses a static permittivity of 7.5 to 8.3 by axis.", "Only the nearest neighbours are listed, so longer bonds may be left out.", "The remaining notes are on the crystal's structure and ground state.", "The gap in r²SCAN is typically 20 to 30% too narrow, by our tests."], "caution": "Some of these results are doubtful; see the notes after them.", "values": {"host_band_gap_eV": 5.16, "stable_charges": [2, 1, 0, -1, -2], "transition_levels": [{"charges": "+2/+1", "above_valence_band_eV": 2.91, "below_conduction_band_eV": 2.25}, {"charges": "+1/0", "above_valence_band_eV": 3.77, "below_conduction_band_eV": 1.39}, {"charges": "0/-1", "above_valence_band_eV": 4.99, "below_conduction_band_eV": 0.17}, {"charges": "-1/-2", "above_valence_band_eV": 5.03, "below_conduction_band_eV": 0.12}]}, "structure": {"cell": {"a": 5.564, "c": 27.142}, "sites": [["K", "6c", 0, 0, 0.127], ["K", "6c", 0, 0, 0.2863], ["Li", "6c", 0, 0, 0.4075], ["Al", "3a", 0, 0, 0], ["Al", "3b", 0, 0, 0.5], ["H", "18h", 0.1445, 0.8555, 0.4608], ["H", "18h", 0.1512, 0.8488, 0.0372]], "relaxed_in": "r²SCAN", "starting_structure": "a calculated one from the Materials Project"}, "ground_state": {"method": "r²SCAN", "program": "our DFT code", "energy_above_hull_meV_per_atom": 0, "magnetic_order": "none"}, "notes_on_the_results": {"notes": ["VASP then ran DD-RSH-CAM on five of the defect's structures and on the perfect cell, with the atoms held. Those are the states that were stable in r²SCAN or might become so, and the hybrid hasn't tested any other charge. The valence-band top is the perfect cell's highest level, moved by r²SCAN's step from its k-point to the true top, and the gap of 5.2 eV is DD-RSH-CAM's by our DFT code. DD-RSH-CAM's share of exact exchange falls from 100% at short range to 32% at long range, which is the inverse of the crystal's electronic permittivity, and is half way between at 0.4 Å.", "As the Fermi level rises through the gap, the defect's charge goes from +2 to +1, then 0, then −1, then −2. (+2/+1) lies 2.91 eV above the valence-band top and 2.25 eV below the conduction-band bottom. (+1/0) lies 3.77 eV above the valence-band top and 1.39 eV below the conduction-band bottom. (0/−1) lies 4.99 eV above the valence-band top and 0.17 eV below the conduction-band bottom. (−1/−2) lies 5.03 eV above the valence-band top and 0.12 eV below the conduction-band bottom.", "Counting from the valence-band top, the study from r²SCAN's energies, in HSE06's gap of 3.7 eV, has (+2/+1) at 2.15 eV; (+1/0) at 2.93 eV. That puts (+2/+1) 1.54 eV and (+1/0) 0.76 eV below HSE06's conduction-band bottom.", "At a charge of +2, it has 6 H at 2.01 to 2.13 Å, where Li had 6 H at 2.01 Å, and lies 0.4 Å off the site. At a charge of +1, with one unpaired electron and 73% of the atoms' spin on one Dy, it has 6 H at 2.10 Å, where Li had 6 H at 2.01 Å. At a charge of 0, it has 6 H at 2.10 to 2.17 Å, where Li had 6 H at 2.01 Å. At a charge of −1, with one unpaired electron and 65% of the atoms' spin on one Dy, it has 6 H at 2.12 to 2.20 Å, where Li had 6 H at 2.01 Å. At a charge of −2, it has 6 H at 2.03 to 2.36 Å, where Li had 6 H at 2.01 Å, and lies 0.4 Å off the site, and one H atom has moved 2.3 Å off its site.", "At a charge of +2, DD-RSH-CAM leaves a force of 0.7 eV/Å, net of any in the perfect cell, on an atom, so that state might gain up to some tenths of an eV by relaxing.", "The 4f electrons of Dy are held in the core, so any band edge, level or trapping that they would bring is left out. That near the conduction-band bottom, and at so high a charge, (−1/−2) may not lie in the gap at all, given the error of the correction for the cell's size.", "The charge −1 is stable by only 0.02 eV, which is within this method's error, so it may not be stable at all."]}, "run_times": {"this_property": ["Our DFT code, r²SCAN DFPT permittivity and Born charges with their ground state (20 atoms, 32 k-points, further k-points of its own for the field's response): 10 s on 16 vCPUs (AMD EPYC).", "Our DFT code, RPA@r²SCAN dielectric matrix at one q-point with its ground state (20 atoms, 4 k-points, 1,012 empty bands, 150 eV screening cutoff): 21 s on 16 vCPUs (Intel Xeon).", "Our DFT code, DD-RSH-CAM single point (20 atoms, 25 k-points): 23 s on 16 vCPUs (AMD EPYC).", "Our DFT code, DD-RSH-CAM's screened stand-in single point with band energies (20 atoms, 25 k-points, bands at 1 k-point): 17 s on 16 vCPUs (AMD EPYC).", "Our DFT code, r²SCAN single point (20 atoms, 32 k-points): 5 s on 4 vCPUs (AMD EPYC).", "Our DFT code, HSE06 single point with band energies (20 atoms, 25 k-points, bands at 1 k-point): 47 s on 16 vCPUs (AMD EPYC).", "Our DFT code, r²SCAN single point with band energies (20 atoms, 108 k-points, bands at 4 k-points): 7 s on 4 vCPUs (AMD EPYC).", "Our DFT code, r²SCAN DFPT Γ-point phonons, permittivity and Born charges with their ground state (20 atoms, 32 k-points, further k-points of its own for the field's response): 18 s on 16 vCPUs (AMD EPYC).", "pydefect, finite-size charge corrections, 26 runs: 2 to 3 s each on 4 vCPUs (AMD EPYC), summing to 64 s.", "Its runs, timed or not, include those on the perfect crystal, and the semilocal search for the defect's structures."]}}